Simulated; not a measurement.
{"formula": "Y7InSe5", "space_group": "Cmcm", "property": "band gap", "method": {"name": "HSE06, without phonons or spin–orbit coupling", "program": "dft", "known_error": "In our tests HSE06 closed several narrow gaps, of up to 0.3 eV, and an optical one of 0.75 eV. A zero can also be false where the real crystal has a lower symmetry."}, "notes": ["The calculation keeps the crystal's symmetry, so it could miss a gap that needs orbitals or charges to order, or atoms to pair."], "structure": {"cell": {"a": 4.037, "b": 13.481, "c": 24.135}, "sites": [["Y", "4c", 0, 0.4805, 0.25], ["Y", "8f", 0, 0.0979, 0.6166], ["Y", "8f", 0, 0.1804, 0.1764], ["Y", "8f", 0, 0.3609, 0.5358], ["In", "4c", 0, 0.8059, 0.25], ["Se", "4a", 0, 0, 0], ["Se", "8f", 0, 0.2746, 0.0714], ["Se", "8f", 0, 0.4542, 0.6394]], "relaxed_in": "r²SCAN+rVV10", "starting_structure": "a calculated one from the Alexandria database"}, "values": {"band_gap_eV": 0.0, "band_gap_with_spin_orbit_eV": null}, "ground_state": {"method": "r²SCAN+rVV10", "program": "dft", "energy_above_hull_meV_per_atom": 0, "band_gap_eV": 0.0, "magnetic_order": "none"}, "notes_on_the_results": {"notes": ["HSE06 with spin–orbit coupling wasn't run, since so plain a metal would have no gap with it either."]}, "run_times": {"this_property": ["HSE06 single point with band energies (26 atoms, 20 k-points, bands at 13 k-points): 1.7 min on 32 vCPUs (Intel Xeon)."]}}